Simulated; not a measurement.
{"formula": "NiMoO(PO4)2", "space_group": "Pnma", "property": "band gap", "method": {"name": "HSE06, without phonons or spin–orbit coupling", "program": "dft", "known_error": "In our tests on 44 magnetic insulators of 3d metals, HSE06 missed the measured gap, mostly an edge of absorption, by 0.7 eV on average, and was usually too wide."}, "notes": ["The least direct gap is taken within one spin.", "HSE06's band edges were sought on its k-mesh, at points where the ground state's bands lie at or near their edges, and where its own levels pointed to a narrower gap. So a place that symmetry doesn't fix is usually taken from those bands, and is only rough.", "Coordinates of k are in the reciprocal axes of the conventional cell.", "The remaining notes are on the crystal's structure and ground state.", "r²SCAN+U can choose the wrong magnetic order, or give one to a crystal that really has none."], "caution": "The crystal's structure or ground state is in some doubt; see the notes after the results.", "structure": {"cell": {"a": 13.839, "b": 6.343, "c": 7.721}, "sites": [["Ni", "4a", 0, 0, 0], ["Mo", "4c", 0.1291, 0.25, 0.3582], ["P", "4c", 0.3232, 0.25, 0.3691], ["P", "4c", 0.439, 0.25, 0.8444], ["O", "4c", 0.0255, 0.25, 0.5321], ["O", "4c", 0.0644, 0.25, 0.1632], ["O", "4c", 0.2411, 0.25, 0.5145], ["O", "4c", 0.2452, 0.25, 0.2157], ["O", "4c", 0.4692, 0.25, 0.6562], ["O", "8d", 0.1234, 0.555, 0.3824], ["O", "8d", 0.1201, 0.5486, 0.8684]], "relaxed_in": "r²SCAN+U (U = 2.4 eV on Ni and 2.7 eV on Mo)", "starting_structure": "a calculated one from the Materials Project"}, "values": {"band_gap_eV": 2.29, "gap_type": "indirect", "valence_top_at": "Γ", "conduction_bottom_at": "near k = (0, 0.33, 0)", "least_direct_gap_eV": 2.42, "least_direct_gap_at": "near k = (0.25, 0.1, 0.04)", "sizes_of_the_largest_moments_within_atomic_spheres_μB": {"Ni": 1.71}}, "ground_state": {"method": "r²SCAN+U", "program": "dft", "energy_above_hull_meV_per_atom": 66, "band_gap_eV": 1.42, "magnetic_order": "ferromagnetic", "kind_of_order_is_decided_in_this_method": false}, "notes_on_the_results": {"notes": ["Both edges belong to the majority spin.", "The remaining notes are on the crystal's structure and ground state.", "The magnetic order is undecided, since the lowest states are too close to rank with confidence."]}, "run_times": {"this_property": ["HSE06 single point with band energies (52 atoms, 18 k-points, bands at 7 k-points, spin-polarised): 3.2 min on 32 vCPUs (AMD EPYC)."]}}